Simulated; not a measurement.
{"formula": "Rb4Y3PuSe8", "space_group": "R-3m", "property": "Bader charges", "method": {"name": "r²SCAN+rVV10, with Bader's analysis of the density", "program": "our DFT code", "known_error": "In our tests on over 100 crystals, our DFT code's and VASP's mean charges of an element differed by 0.01 e in the median, and by about 0.3 e at most, in perchlorates, where our DFT code's match a calculation with all the electrons."}, "notes": ["A Bader charge is not an oxidation state: in a salt it's usually smaller, and in an alloy it also counts how the atoms share the space.", "Our own script averages the atoms' charges, and gives any maximum of the density on a bond between two like atoms of a non-metal or metalloid to those atoms.", "The values leave out spin–orbit coupling.", "The remaining notes are on the crystal's structure and ground state.", "A partly filled 5f shell has several states in r²SCAN, and a calculation can end in one that is up to 0.1 eV per atom above the lowest, with another gap and another ranking of the magnetic orders.", "r²SCAN puts the filled 5f levels of plutonium too high and the empty ones too low, so the real gap may be much wider than r²SCAN's.", "With spin–orbit coupling a gap in r²SCAN+rVV10 is usually too narrow, so it needn't be nearer the real one than the gap without.", "r²SCAN+rVV10 can choose the wrong magnetic order, or give one to a crystal that really has none."], "caution": "The crystal's structure or ground state is in some doubt; see the notes after the results.", "structure": {"cell": {"a": 8.463, "c": 23.649}, "sites": [["Rb", "3a", 0, 0, 0], ["Rb", "9e", 0.5, 0, 0], ["Y", "9d", 0.5, 0, 0.5], ["Pu", "3b", 0, 0, 0.5], ["Se", "6c", 0, 0, 0.2325], ["Se", "18h", 0.1642, 0.8358, 0.1006]], "relaxed_in": "r²SCAN+rVV10", "starting_structure": "a calculated one from the Alexandria database"}, "values": {"mean_charges_e": {"Rb": 0.79, "Y": 1.98, "Pu": 1.75, "Se": -1.35}, "mean_basin_volumes_Å3": {"Rb": 28.2, "Y": 15.5, "Pu": 21.7, "Se": 38.5}}, "ground_state": {"method": "r²SCAN+rVV10", "program": "our DFT code", "energy_above_hull_meV_per_atom": 0, "magnetic_order": "ferromagnetic", "kind_of_order_is_decided_in_this_method": false}, "notes_on_the_results": {"notes": ["The remaining notes are on the crystal's structure and ground state.", "The ground state's moments on plutonium are the spins alone, without the orbital moments that spin–orbit coupling brings. The real moments on plutonium, and their order, may be quite different, or they may vanish.", "The magnetic order is undecided, since the lowest states are too close to rank with confidence."]}, "run_times": {"this_property": ["Our DFT code, r²SCAN+rVV10 single point with Bader charges (32 atoms, 48 k-points, spin-polarised): 4.6 min on 16 vCPUs (Intel Xeon)."]}}